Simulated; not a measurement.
{"formula": "Hf2Al", "space_group": "P6_3/mmc", "property": "optical response and colour of a metal", "method": {"name": "r²SCAN", "program": "dft", "known_error": "In our tests on 21 metals, its reflectance near 633 nm missed the measured one by 4 percentage points in the median, but by 19 to 28 in copper, TiN and AuAl₂, and in an earlier test by 38 in VN."}, "notes": ["The spectrum is that of independent particles, without local fields or spin–orbit coupling. The free electrons' damping isn't calculated, but taken as 0.1 eV. The transitions between bands are smeared by 0.1 eV, and their lifetimes, which would smooth peaks and dips, are left out.", "A reflectance is a flat surface's at normal incidence, and the colour is that of its mirror reflection in daylight. They and ε are means over polarisations. The film is free-standing and has that mean ε, and the sunlight is AM1.5G. The sphere is far smaller than the wavelength, and a value for a range is a mean over photon energy. The dip is the lowest clear local minimum from 390 to 750 nm, and its place is only rough.", "The lowest plasmon is taken as the first energy at which ε₁ rises through zero with an ε₂ under 2, or under 5 if that zero is sharp. The strongest peak of energy loss can lie far higher. Over 8 eV ε₁ often grazes zero, so the plasmon can be many eV wide, and another zero could have counted. Its energy hasn't been tested against measurement."], "values": {"unscreened_plasma_energy_of_free_electrons_eV": 3.82, "least_unscreened_plasma_energy_over_polarisations_eV": 3.55, "polarisation_of_plasmon_and_onset": "along c", "lowest_plasmon_eV": 16.71, "interband_onset_eV": null, "reflectance_percent": {"450 nm": 50, "550 nm": 48, "633 nm": 49, "650 nm": 51}, "permittivity_at_633_nm": {"ε1": 3.2, "ε2": 17}, "dip_in_reflectance": {"wavelength_nm": 580, "reflectance_percent": 45}, "interband_ε2": {"0.5 eV": 30, "0.75 eV": 18, "1 eV": 23, "1.25 eV": 28, "1.5 eV": 24, "2 eV": 16, "3 eV": 16, "5 eV": 9.1}, "colour_CIELAB": {"L*": 75, "a*": -1, "b*": -2, "C*": 3}, "sunlight_absorbed_by_an_opaque_piece_percent": 47, "daylight_through_a_10_nm_film_percent": 24, "width_of_hyperbolic_range_eV": 0.0, "absorption_of_a_small_sphere_in_water_um2_per_um3": {"400 to 700 nm": 12, "700 to 1350 nm": 4.8}, "mean_interband_ε2_from_800_to_2500_nm": 23}, "structure": {"cell": {"a": 4.818, "c": 5.888}, "sites": [["Hf", "2a", 0, 0, 0], ["Hf", "2c", "1/3", "2/3", 0.25], ["Al", "2d", "1/3", "2/3", 0.75]], "relaxed_in": "r²SCAN", "starting_structure": "a calculated one from the Alexandria database"}, "ground_state": {"method": "r²SCAN", "program": "dft", "energy_above_hull_meV_per_atom": 37, "magnetic_order": "none"}, "notes_on_the_results": {"notes": ["The free electrons' plasma energy is 3.82 eV (3.5 across c and 4.3 along c). The plasmon is given for light polarised along c, where the crystal conducts best. That polarisation's ε₁ first rises through zero at 0.92 eV, but with an ε₂ of 11 that is too damped to count as a plasmon. The lowest zero that is sharp, or has little loss, is the plasmon at 16.71 eV.", "Up to 8 eV, the mean ε₂ of the transitions between bands has local peaks of 28 at 1.2 eV and 21 at 2.4 eV. For light polarised along c, the ε₂ of the transitions between bands is already over 1 at 0.3 eV, the lowest energy that is looked at, so no onset is given. A clear window, in which it stays under 1 just above the plasmon, is looked for only where the plasmon lies under 5 eV.", "At 633 nm, by axis, ε is 5.1 + 19i across c and −0.59 + 14i along c.", "Between 0.5 and 5 eV, a small sphere of it in water absorbs with its most prominent peak at 2.00 eV, where its cross-section for each volume is 11 μm² per μm³ and ε is 0.46 + 13i for the polarisation that absorbs most. By 5 eV that cross-section has risen further, to 59. The sphere's plasmon needs ε₁ near −3.5 and a small ε₂.", "From 3.54 eV to 4.06 eV, ε₁ is negative for one polarisation and positive for another, and that is the widest of several such stretches. But to count as hyperbolic it has to be larger in size than ε₂ in both, and no such range is 0.05 eV wide. Within that stretch it comes nearest at 3.88 eV, where ε is −4.2 + 11i across c and 5.3 + 14i along c."]}, "run_times": {"this_property": ["r²SCAN single point with independent-particle optics (6 atoms, 648 k-points, 111 bands, k·p interpolation between the k-points): 86 s on 4 vCPUs (Intel Xeon)."]}}